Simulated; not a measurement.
{"formula": "CaRu4As12", "space_group": "Im-3", "property": "band gap", "method": {"name": "HSE06, without phonons or spin–orbit coupling", "program": "dft", "known_error": "In our tests HSE06 closed several narrow gaps, of up to 0.3 eV, and an optical one of 0.75 eV. A zero can also be false where the real crystal has a lower symmetry."}, "structure": {"cell": {"a": 8.532}, "sites": [["Ca", "2a", 0, 0, 0], ["Ru", "8c", 0.25, 0.25, 0.25], ["As", "24g", 0, 0.1492, 0.351]], "relaxed_in": "r²SCAN", "starting_structure": "a calculated one from the Alexandria database"}, "values": {"band_gap_eV": 0.0}, "ground_state": {"method": "r²SCAN", "program": "dft", "energy_above_hull_meV_per_atom": 23, "band_gap_eV": 0.0, "magnetic_order": "none"}, "run_times": {"this_property": ["HSE06 single point (17 atoms, 4×4×4 k-mesh): 2.2 min on 16 vCPUs (Intel Xeon)."]}}